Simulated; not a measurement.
{"formula": "Na2BeGeSe4", "space_group": "I-4", "property": "spin–orbit splittings at the band edges", "method": {"name": "r²SCAN with spin–orbit coupling", "program": "dft", "known_error": "In our tests on 11 semiconductors with no atom heavier than tellurium, r²SCAN's split-off energies were typically 5% under the measured ones (in Carrier and Wei, arXiv:cond-mat/0403409), while its gaps are usually too narrow, and its spin splittings have had only one test against measurement (Sakano et al., arXiv:1205.3005)."}, "notes": ["The bands, and so the gap, were made self-consistent with spin–orbit coupling, with no atom moved.", "Coordinates of k are in the reciprocal axes of the conventional cell.", "The remaining notes are on the crystal's structure and ground state.", "The gap in r²SCAN is typically 20 to 30% too narrow, by our tests."], "caution": "Some of these results are doubtful; see the notes after them.", "values": {"r²SCAN_gap_without_the_coupling_eV": 2.39, "r²SCAN_gap_with_the_coupling_eV": 2.35, "valence_top_at": "near k = (0.02, 0.02, 0)", "conduction_bottom_at": "zone-boundary point k = (0, 0, 1)", "valence_spin_splitting_meV": 10, "valence_spin_splitting_coefficient_α_eV_Å": 0.17, "conduction_spin_splitting_meV": 0, "conduction_spin_splitting_coefficient_α_eV_Å": 0.06}, "structure": {"cell": {"a": 6.562, "c": 8.987}, "sites": [["Na", "2a", 0, 0, 0], ["Na", "2c", 0, 0.5, 0.25], ["Be", "2b", 0, 0, 0.5], ["Ge", "2d", 0, 0.5, 0.75], ["Se", "8g", 0.1767, 0.2471, 0.6128]], "relaxed_in": "r²SCAN", "starting_structure": "a calculated one from the Alexandria database"}, "ground_state": {"method": "r²SCAN", "program": "dft", "energy_above_hull_meV_per_atom": 17, "magnetic_order": "none"}, "notes_on_the_results": {"notes": ["Without the coupling, the valence edge at Γ has three levels within 581 meV. With it, the second pair of levels there lies 496 meV lower than the first, and the third 798 meV lower. The closest fit to one threefold level has a split-off energy of 387 meV. That doesn't count as a value, since levels so far apart may be unrelated, and fit by chance.", "Without the coupling, the conduction edge isn't a threefold level that lies clear of the other bands, so it gets no split-off energy.", "Spins at the valence edge: the band's two branches lie 9.7 meV apart. The edge lies 0.028 Å⁻¹ from Γ, where time reversal makes them meet, and 1.0 meV higher than the band there. Near Γ they part by 2αk, with a linear coefficient α of 0.17 eV Å across [0 0 1] and next to nothing along it. The spins turn the opposite way to k as k goes round the point, in Dresselhaus's pattern. Their component along any one axis makes up at most 50% of their squared length, with each direction of k weighted by its splitting squared. Rashba's pattern makes up 0% of the spins' squared length, with the same weights.", "Spins at the conduction edge: the band's two branches lie within 1 meV of each other. Near the zone-boundary point k = (0, 0, 1) they part by 2αk, with a linear coefficient α of 0.06 eV Å across [0 0 1] and next to nothing along it. The spins turn the opposite way to k as k goes round the point, in Dresselhaus's pattern. Their component along any one axis makes up at most 50% of their squared length, with each direction of k weighted by its splitting squared. Rashba's pattern makes up 0% of the spins' squared length, with the same weights."]}, "run_times": {"this_property": ["r²SCAN+SOC single point with band energies (8 atoms, 4×4×4 k-mesh, with a search for the band edges over many further k-points): 10 s on 16 vCPUs (AMD EPYC)."]}}